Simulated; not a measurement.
{"property": "adsorption energy", "adsorbate": "SiH2(NEt2)2", "adsorbate_name": "bis(diethylamino)silane", "adsorbate_formula": "C8H22N2Si", "surface": "a free monolayer of WSe₂", "series": ["Adsorption of the disubstituted silanes, SiH2X2, on a free monolayer of WSe₂, changing the group X", "Adsorption of SiH2(NEt2)2 on layered materials, changing the material"], "definition": "The energy of the slab with one adsorbate, less those of the relaxed clean slab and the free adsorbate, so that a negative one means binding. It has no zero-point, thermal or spin–orbit term.", "method": "Plane-wave PAW DFT, with a dipole correction and Gaussian smearing of 0.01 eV, extrapolated to none. r²SCAN+rVV10 relaxed the slabs at a cutoff of 570 eV with a shifted 2×2 mesh. rev-vdW-DF2, RPBE-D3, HSE06-D3 and ωB97M-V are self-consistent single points on those structures, at 510 eV (570 for ωB97M-V). D3 is the dftd3 library's, with zero damping for RPBE and Becke–Johnson damping for HSE06. The free adsorbate is in a box, at Γ, relaxed from a conformer that the learned potential OrbMol chose. The DFT code's cutoffs are the middle of a smooth edge, and its single points have its search for lower electronic states. The slab's runs have no spin, and that with the adsorbate was tested for a magnetic state.", "slab": "The sheet has the bulk crystal's lattice, and one atom is held so that it can't drift. Its cell has 32 Se and 16 W, and one adsorbate on one side, which is 0.66 per nm².", "search": "The learned potential PET-MAD with D3 and another learned potential proposed poses from 240 starts and 48 further moves. DFT took a few steps in 10 trials, and went on to relax 4. The search was for the whole molecule, and didn't look for its reactions, whose products may lie much lower. Starts were put in contact, so a barrier may lie between the gas and a structure here.", "known_errors": "Against 9 measured energies of hydrocarbons, N₂ and CO on graphite or graphene, r²SCAN+rVV10 passed our check. It missed them by 0.01 eV on average (3% of their mean), and changes between like cases by 0.02 eV (7%). The other methods' errors in the energies were 6% in rev-vdW-DF2 and 6% in RPBE-D3. None of those adsorbates had Si, so this case counts as unchecked. In 76 adsorptions of molecules on silicon and, less often, its oxide and nitride, mostly weak ones, the mean differences from our values corrected to CCSD(T) were 8% (0.05 eV) for r²SCAN+rVV10, 10% for rev-vdW-DF2, 12% for ωB97M-V, 15% for RPBE-D3 and 17% for HSE06-D3. In 70 random cases, two searches that were at least as thorough as this one differed by over 0.05 eV in five (by up to 1.2 eV, or about 50%), and in a sixth only one of them found a minimum with the molecule whole. So a lower structure is missed in a few per cent or more. In 25 cases, 1.3 to 2 times the area moved the energy by 0.02 eV on average (1%), and 0.19 at most. In 27 cases on nine crystalline faces, a slab half as thick again moved it by 0.01 eV on average (1%) and 0.08 at most, but on rutile TiO₂(110) the thickness moved it by up to 0.3 eV (12%).", "adsorption_energy_eV": {"r²SCAN+rVV10": -0.67, "rev-vdW-DF2": -0.61, "RPBE-D3": -0.78, "HSE06-D3": -1.02, "ωB97M-V": -0.82}, "agreement": "The 5 functionals agree on the sign. They span 0.41 eV, or 61% of r²SCAN+rVV10's value.", "log10_of_the_desorption_rate_per_s": {"about": "Only an estimate, which takes the binding energy for the barrier. Its prefactor of 1e16 per second is assumed, and could be off by two or three powers of ten. Each 0.1 eV of error in the energy is about another, and r²SCAN+rVV10 mostly binds too strongly, so the true rate is probably higher, and may lie outside the range. A reaction may come first.", "150 °C": {"r²SCAN+rVV10": 8, "range_over_the_functionals": [4, 9]}, "300 °C": {"r²SCAN+rVV10": 10, "range_over_the_functionals": [7, 11]}}, "in_r²SCAN+rVV10": {"geometry": {"about": "A bond here is a distance within 0.4 Å of the sum of two covalent radii, or 0.3 Å with H.", "binding": "No atom of it is within bonding distance of the surface, and it has no ordinary hydrogen bond.", "pair_that_comes_nearest_to_a_bond_ang": {"adsorbate H to surface Se": 3.01}, "height_of_its_lowest_C_over_the_outermost_Se_ang": 3.2, "largest_move_in_the_slab_but_for_H_ang": {"Se": 0.01}, "shortest_distance_to_its_periodic_images_ang": 4.85}, "parts_of_the_energy_eV": {"straining_the_slab": 0.0, "straining_the_adsorbate": 0.01, "between_its_periodic_images_without_the_slab": -0.01, "joining_the_two_in_those_shapes": -0.67}, "rVV10's_term_within_the_whole_eV": -0.54, "bader_charges_e": {"net_on_the_adsorbate's_atoms": -0.02}, "dipole_of_the_free_adsorbate_debye": 1.08, "shift_of_the_vacuum_level_on_adsorption_eV": -0.15, "structure": {"about": "In Å, from the slab's nearest atom, with z along the outward normal.", "cell_ang": [[13.2, 0.0, 0.0], [-6.6, 11.431, 0.0], [0.0, 0.0, 27.0]], "adsorbate": ["Si 1.28 -1.50 4.01", "H 0.67 -1.18 2.69", "H 0.20 -1.85 4.98", "C 4.78 -2.91 4.01", "C 3.48 -2.91 3.20", "N 2.28 -2.89 4.02", "C 1.85 -4.18 4.55", "C 1.13 -5.05 3.52", "H 4.85 -2.00 4.60", "H 4.82 -3.76 4.69", "H 5.64 -2.96 3.35", "H 3.48 -2.03 2.55", "H 3.47 -3.78 2.53", "H 2.73 -4.72 4.94", "H 1.19 -4.00 5.40", "H 1.76 -5.23 2.64", "H 0.22 -4.55 3.18", "H 0.86 -6.02 3.94", "C 3.44 1.80 3.38", "C 2.08 1.15 3.64", "N 2.17 -0.09 4.39", "C 2.83 -0.02 5.70", "C 2.14 0.92 6.68", "H 4.12 1.10 2.89", "H 3.90 2.14 4.31", "H 3.31 2.67 2.74", "H 1.42 1.87 4.13", "H 1.61 0.92 2.68", "H 2.86 -1.03 6.11", "H 3.88 0.28 5.57", "H 2.16 1.96 6.33", "H 1.10 0.63 6.82", "H 2.64 0.89 7.65"], "nearest_atoms_of_the_slab": ["Se 0.00 0.00 0.00", "Se 4.96 -2.86 0.00", "Se 3.31 -5.72 0.00", "Se 4.96 2.85 0.00", "Se 3.30 -0.01 0.01", "Se 1.65 2.85 0.00", "Se 0.00 -5.72 0.00", "Se 1.65 -2.87 0.01", "Se -1.64 -2.86 0.01", "Se 6.61 -0.01 0.00"]}}, "orbital_levels_from_the_vacuum_eV": {"about": "A thin slab's edges differ from a thick crystal's, and may be those of either face. An empty level within 1.2 eV of the vacuum is left out.", "r²SCAN+rVV10": {"clean_slab_over_the_whole_zone": {"highest_filled": -5.35, "lowest_empty": -3.65}, "free_adsorbate": {"highest_filled": -4.99}, "clean_slab_on_the_mesh": {"highest_filled": -5.4, "lowest_empty": -3.58}, "with_the_adsorbate_on_the_mesh": {"highest_filled": -5.1, "lowest_empty": -3.42, "shares_of_those_on_the_adsorbate": [0.97, 0.0]}}, "HSE06": {"clean_slab_over_the_whole_zone": {"highest_filled": -5.48, "lowest_empty": -3.44}, "free_adsorbate": {"highest_filled": -5.65}, "clean_slab_on_the_mesh": {"highest_filled": -5.54, "lowest_empty": -3.36}, "with_the_adsorbate_on_the_mesh": {"highest_filled": -5.42, "lowest_empty": -3.24, "shares_of_those_on_the_adsorbate": [0.0, 0.0]}}}, "runs_below": "They are those on the slab with its adsorbate, and any that ran out of memory. The references' had like inputs, and are left out with their warnings. The first steps were stopped after six on purpose, which the DFT code can call a failure.", "run_times": ["relaxations with a learned potential, and not DFT (81 atoms): 54 s on one shared H100.", "search for poses with the learned potential PET-MAD-S 1.6.0 and D3 (81 atoms): 891 s on 16 vCPUs (AMD EPYC).", "r²SCAN+rVV10 first steps from several poses in the DFT code, 3 runs (81 atoms): 1,126 to 1,361 s each on 8 vCPUs (AMD EPYC, Intel Xeon).", "r²SCAN+rVV10 relaxation, 3 runs (81 atoms): 98 to 181 s each on 8 vCPUs (AMD EPYC, Intel Xeon).", "r²SCAN+rVV10 single point, 2 runs (81 atoms): 611 to 677 s each on 16 vCPUs (AMD EPYC, Intel Xeon).", "rev-vdW-DF2 and RPBE single points (81 atoms): 285 s on 8 vCPUs (Intel Xeon).", "run in the DFT code that needed more memory, 2 runs: 1,009 to 1,048 s each on 8 vCPUs (AMD EPYC, Intel Xeon).", "HSE06 single point (81 atoms): 2,081 s on 16 vCPUs (Intel Xeon).", "run in the DFT code that needed more memory: 2,639 s on 16 vCPUs (AMD EPYC).", "ωB97M-V single point (81 atoms): 3,129 s on 32 vCPUs (Intel Xeon)."]}